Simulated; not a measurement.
{"formula": "Ra2AgIO6", "space_group": "Fm-3m", "property": "spin–orbit splittings at the band edges", "method": {"name": "r²SCAN with spin–orbit coupling", "program": "dft", "known_error": "In our tests on 11 semiconductors with no atom heavier than tellurium, r²SCAN's split-off energies were typically 5% under the measured ones (in Carrier and Wei, arXiv:cond-mat/0403409), while its gaps are usually too narrow, and its spin splittings have had only one test against measurement (Sakano et al., arXiv:1205.3005)."}, "notes": ["The bands, and so the gap, were made self-consistent with spin–orbit coupling, with no atom moved.", "The crystal has an inversion, which with time reversal keeps every level twofold, so no band's spins are split.", "The remaining notes are on the crystal's structure and ground state.", "Nearly all the compounds of Ra from which the hull is built are copies of like elements' compounds, so a missing competing phase is likelier than usual.", "r²SCAN puts Cu's and Ag's filled d levels too high, so such a compound's gap is typically 0.8 to 1.5 eV too narrow, and can close."], "values": {"r²SCAN_gap_without_the_coupling_eV": 0.86, "r²SCAN_gap_with_the_coupling_eV": 0.84, "valence_top_at": "X", "conduction_bottom_at": "Γ", "valence_spin_splitting_meV": 0, "valence_spin_splitting_coefficient_α_eV_Å": 0, "conduction_spin_splitting_meV": 0, "conduction_spin_splitting_coefficient_α_eV_Å": 0}, "structure": {"cell": {"a": 8.581}, "sites": [["Ag", "4a", 0, 0, 0], ["Ra", "8c", 0.25, 0.25, 0.25], ["I", "4b", 0.5, 0.5, 0.5], ["O", "24e", 0.2786, 0, 0]], "relaxed_in": "r²SCAN", "starting_structure": "a guess, made by putting other elements into another crystal's structure, with its cell estimated from like compounds, by learned potentials and a fit to DFT's volumes"}, "ground_state": {"method": "r²SCAN", "program": "dft", "energy_above_hull_meV_per_atom": 0, "magnetic_order": "none"}, "notes_on_the_results": {"notes": ["Without the coupling, neither edge is a threefold level that lies clear of the other bands, so no split-off energy is given.", "The remaining notes are on the crystal's structure and ground state.", "The crystal's relaxation began in space group R-3 with 10 atoms in the primitive cell, and ended within 0.03 Å of the higher symmetry of space group Fm-3m."]}, "run_times": {"this_property": ["r²SCAN+SOC single point with band energies (10 atoms, 98 k-points, with a search for the band edges over many further k-points): 43 s on 16 vCPUs (AMD EPYC)."]}}